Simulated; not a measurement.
{"formula": "TiCrMnIr", "space_group": "F-43m", "property": "orbital make-up of the electronic states", "method": {"name": "r²SCAN, with Löwdin's projections of the states", "program": "our DFT code", "known_error": "In our tests on 61 crystals, our DFT code and VASP agreed within 0.05 eV on a centre and 1 point on a share nine times in ten, but another choice of orbitals often changes a share by 10 to 60% of itself, and typically moves a centre by 0.1 eV, or by 0.3 for an early metal's d and 0.7 for a metal's p."}, "notes": ["Our DFT code projects the states on free atoms' orbitals, made orthogonal by Löwdin's method, and our own script averages over energy, so counts and shares are approximate.", "A shell's centre is the mean energy of the middle 80% of its filled states, over all its element's atoms, and its marks are the means around their 10% and 90% points. Its count includes its share of the bonds, so a formally empty shell has one too.", "Energies are from the Fermi level, and states are counted down to −12 eV, or −17 for Ti 3d and Cr 3d. A shell may have gaps between its marks, so its centre is a mean and needn't be a level. Weight in a distant band can pull a mark far out, and the centre too.", "Densities of states are of both spins, and are converged to about 5%, except beside narrow peaks and in dips. Those at the Fermi level are averaged over about 0.1 eV, so beside a steep edge they take in its tail.", "The rest of the states lies in shells that aren't named, such as most elements' outer s, or in no orbital, as between the atoms. Most metals' empty p shells aren't projected on, so their neighbours' counts and shares take in part of that weight.", "These states are calculated without spin–orbit coupling, which would split Ir 5d.", "The remaining notes are on the crystal's structure and ground state.", "r²SCAN can give a metal moments that are too large, or that the real one lacks, and can choose the wrong order."], "structure": {"cell": {"a": 6.115}, "sites": [["Ti", "4a", 0, 0, 0], ["Cr", "4c", 0.25, 0.25, 0.25], ["Mn", "4b", 0.5, 0.5, 0.5], ["Ir", "4d", 0.75, 0.75, 0.75]], "relaxed_in": "r²SCAN", "starting_structure": "a calculated one from the Alexandria database"}, "values": {"filled_shells": {"Ti 3d": {"electrons_per_atom": 3.0, "centre_eV": -2.48, "lower_mark_eV": -5.0, "upper_mark_eV": -0.6}, "Cr 3d": {"electrons_per_atom": 5.1, "centre_eV": -2.63, "lower_mark_eV": -4.6, "upper_mark_eV": -1.2}, "Mn 3d": {"electrons_per_atom": 5.5, "centre_eV": -3.37, "lower_mark_eV": -5.0, "upper_mark_eV": -1.5}, "Ir 5d": {"electrons_per_atom": 8.0, "centre_eV": -3.61, "lower_mark_eV": -5.1, "upper_mark_eV": -1.8}}, "states_at_the_fermi_level_per_eV_per_atom": 0.029, "mean_states_per_eV_per_atom_in_ranges_from_the_fermi_level": {"−1.5 to 0 eV": 0.54, "−0.3 to 0 eV": 0.044, "0 to 0.3 eV": 0.1, "0 to 1.5 eV": 1.09}, "shares_at_the_fermi_level_percent": {"Ti 3d": 31, "Mn 3d": 26, "Cr 3d": 6, "Ir 5d": 2, "the rest": 35}, "states_at_the_fermi_level_per_eV_per_atom_of_its_element": {"Ti 3d": 0.036, "Cr 3d": 0.006, "Mn 3d": 0.03, "Ir 5d": 0.003}}, "ground_state": {"method": "r²SCAN", "program": "our DFT code", "energy_above_hull_meV_per_atom": 0, "magnetic_order": "ferrimagnetic"}, "notes_on_the_results": {"notes": ["Within 1.5 eV of the Fermi level the density of states, per eV and atom and averaged over about 0.1 eV, is highest (1.84) at +1.35 eV. Within 1.5 eV of the Fermi level it is lowest (0.021) at −0.05 eV."]}, "run_times": {"this_property": ["Our DFT code, r²SCAN single point with density of states (4 atoms, 10×10×10 k-mesh, 19×19×19 k-mesh for the density of states, spin-polarised): 75 s on 4 vCPUs (Intel Xeon)."]}}